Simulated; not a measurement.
{"formula": "Fr2MnBr5", "space_group": "I4mm", "property": "magnetocrystalline anisotropy and orbital moments", "method": {"name": "r²SCAN with spin–orbit coupling, in the projected form, by second variation", "program": "dft", "known_error": "Our tests hardly cover such a crystal, and so don't give its error. r²SCAN has no unique form for spins that can tilt. On 60 random magnets with small cells, in the DFT code but with older PAW data and coarser k-meshes, the spin–orbit part in its multicollinear form, which we trust less, differed from the projected form's by a median of 21%, and had the other sign for 6. In the projected form, second variation came within 10% of self-consistent runs for 56 of the 58 of those that had both."}, "notes": ["The anisotropy is for 0 K, and includes the dipolar energy. We haven't tested the orbital moments against measurements.", "An element's sites are numbered as they come in the structure.", "The remaining notes are on the crystal's structure and ground state.", "Nearly all the compounds of Fr from which the hull is built are copies of like elements' compounds, so a missing competing phase is likelier than usual.", "In our tests on five chlorides and bromides, the gap in r²SCAN with a U was up to 1.5 eV too narrow.", "r²SCAN+U+rVV10 can choose the wrong magnetic order, or give one to a crystal that really has none."], "caution": "Some of these results are doubtful; see the notes after them.", "values": {"anisotropy_constant_MJ_per_m3": 0.019, "anisotropy_energy_meV_per_magnetic_atom": 0.037, "easy_axis": "c", "direction_is_clear_of_the_known_error": false, "spin_magnetisation_T": 0.15, "orbital_moments_μB": {"spins along c": {"Mn": 0.031, "Br1": 0.001, "Br2": 0.009}, "spins along a": {"Mn": 0.031, "Br1": 0.004, "Br2": 0.006}}}, "structure": {"cell": {"a": 7.681, "c": 10.521}, "sites": [["Fr", "4b", 0, 0.5, 0], ["Mn", "2a", 0, 0, 0.213], ["Br", "2a", 0, 0, 0.972], ["Br", "8c", 0.2254, 0.2254, 0.2529]], "relaxed_in": "r²SCAN+U+rVV10 (U = 1.7 eV on Mn)", "starting_structure": "a guess, made by putting other elements into another crystal's structure, with its cell estimated from like compounds, by learned potentials and a fit to DFT's volumes"}, "ground_state": {"method": "r²SCAN+U+rVV10", "program": "dft", "energy_above_hull_meV_per_atom": 46, "magnetic_order": "ferromagnetic"}, "notes_on_the_results": {"notes": ["These values may be far off, even in sign, since it is an insulator whose Mn has 4 of one spin's d orbitals, and none of the other's, over 80% full.", "Spin–orbit coupling is added to the collinear state by second variation. In r²SCAN the spin moments within atomic spheres are Mn 3.80, Br1 0.06, Br2 −0.04 μB. This calculation leaves out the U, so its moments and gap differ from the ground state's. Without spin–orbit coupling, and on a rough k-mesh, the gap is about 0.6 eV.", "The easy axis comes out as c. Spins at right angles to it, along a, cost 0.037 meV per magnetic atom more, so K = 0.0192 MJ/m³, to within about 0.0216 from the k-points and their smearing. K is too near its error, so which direction is easier isn't settled.", "In meV per magnetic atom, the energy along a less that along c is made of +0.030 from spin–orbit coupling in second variation and +0.007 from the dipolar fields between the atoms (without a sample's shape). Half the change in each element's spin–orbit energy is Fr −0.003, Mn −0.168, Br +0.205. That splits what two elements cause together equally between them, and would add up to the first part if second order were exact.", "Orbital moments are means over a site's atoms, projected on orthogonalised (Löwdin) atomic orbitals, in second variation, and positive where parallel to the atom's spin.", "The anisotropy field 2|K|/M would be 0.321 T and the hardness 1.03, but no field, magnetic hardness or energy product is given as a value, since K's sign isn't settled.", "The elements' parts nearly cancel, so second variation may be far off a self-consistent result.", "The dipolar part is summed over the spin density of the run without spin–orbit coupling. It leaves out each atom's field on itself, taking an atom to be all the points that lie nearest to it. With touching spheres as the atoms, it would be +0.012 meV per magnetic atom, in place of +0.007.", "In its projected form, r²SCAN sees the spin density only along the direction that is being tested, so a tilt of the spins away from that direction has no exchange field.", "The finest k-mesh has 600 points, with a smearing of 0.05 eV. The directions are compared by their free energies at that smearing. The PAW data and the cutoff, of 528 eV, are the defaults of the DFT code."]}, "run_times": {"this_property": ["r²SCAN single point (8 atoms, 75 k-points, spin-polarised): 13 s on 4 vCPUs (Intel Xeon).", "NumPy and SciPy, dipolar sum over the spin density: 5 s on 4 vCPUs (Intel Xeon).", "r²SCAN single point with force-theorem magnetic anisotropy, continued from the converged state (8 atoms, 75 k-points, 600-point k-mesh for the non-self-consistent bands, spin-polarised): 93 s on 4 vCPUs (Intel Xeon).", "Together these used 7.4 vCPU-minutes."]}}